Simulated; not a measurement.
{"formula": "Mg5AgSn4", "space_group": "P4/mmm", "property": "electric field gradients and quadrupole couplings", "method": {"name": "r²SCAN", "program": "dft", "known_error": "In our tests on 74 crystals, 83 quadrupole couplings of various elements lay typically 10% from the measured ones, and within 25% four times in five, though small ones can be far off."}, "notes": ["Spin–orbit coupling is left out, which can move the gradients at and beside Sn. In our tests it moved some heavy elements' by next to nothing, and Bi's in Bi₂Se₃ by over half.", "The remaining notes are on the crystal's structure and ground state.", "r²SCAN puts grey tin, the reference for Sn, about 0.1 eV per atom too far below white tin, the metal (against the real difference in Mehl et al., arXiv:2010.07168). So a metal's formation energy can be about 0.1 eV too high for each Sn atom, as our fit to measured intermetallics also finds, with a wide scatter. That changes its energy above the hull only where elemental Sn is a competing phase."], "caution": "Some of these results are doubtful; see the notes after them.", "structure": {"cell": {"a": 3.288, "c": 20.747}, "sites": [["Mg", "1a", 0, 0, 0], ["Mg", "2g", 0, 0, 0.208], ["Mg", "2g", 0, 0, 0.419], ["Ag", "1d", 0.5, 0.5, 0.5], ["Sn", "2h", 0.5, 0.5, 0.1039], ["Sn", "2h", 0.5, 0.5, 0.3124]], "relaxed_in": "r²SCAN", "starting_structure": "a calculated one from the Alexandria database"}, "values": {"sites": null}, "ground_state": {"method": "r²SCAN", "program": "dft", "energy_above_hull_meV_per_atom": 112, "magnetic_order": "none"}, "notes_on_the_results": {"notes": ["The gradients are for atoms at rest. Vzz is the tensor's principal value of largest size, in 10²¹ V/m², and η its asymmetry. C_Q is the size of eQVzz/h, for ²⁵Mg, which has spin 5/2 and Q = +199 mb (Stone, IAEA, INDC(NDS)-0833, 2021). A site's number counts its element's sites in the structure's order. None is given as a value, since a gradient at Mg didn't settle.", "At Mg1, Vzz is under 0.005 in size, and is counted as zero, though the site's symmetry allows a gradient.", "The gradient at Mg2 didn't settle, since its Vzz of about +0.05 changes by 0.04 on a coarser mesh of k-points.", "At Mg3, Vzz = +0.176 along c and η = 0, so ²⁵Mg has C_Q = 0.845 MHz and its highest NQR line at 0.253 MHz. A coarser mesh of k-points changes it by 14%.", "Vzz at other sites: Ag +3.44, Sn1 −10.9, Sn2 −7.98.", "At another element's site that isn't called unsure, a coarser mesh of k-points may change the gradient by up to a quarter, or by 0.04 × 10²¹ V/m² where it is small."]}, "run_times": {"this_property": ["r²SCAN single point with electric field gradients (10 atoms, 1,764 k-points): 16 s on 16 vCPUs (AMD EPYC).", "r²SCAN single point with electric field gradients (10 atoms, 800 k-points): 36 s on 4 vCPUs (AMD EPYC).", "Together these used 6.7 vCPU-minutes."]}}